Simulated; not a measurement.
{"formula": "Cu3SbSe4", "space_group": "I-42m", "property": "vacancy", "of": {"defect": "Cu vacancy", "site": ["Cu", "2a", 0, 0, 0], "charge": 0}, "method": {"name": "r²SCAN supercell, relaxed in a fixed cell", "program": "dft", "known_error": "In 25 pure metals the vacancy's energy was 0.3 eV from the measured one on average and up to 1.1 eV off; no alloy or metallic compound was checked, and of magnetic compounds only two oxides, whose O vacancies were 0.3 and 0.9 eV too high."}, "notes": ["It is in a supercell of 48 atoms that repeats every 10.6 Å.", "In the compound the chemical potential of Cu is at most its element's, and wherever it is lower, the vacancy costs less by as much.", "An element's sites are numbered in the order in which the structure lists them.", "The values leave out spin–orbit coupling.", "The remaining notes are on the crystal's structure and ground state.", "r²SCAN puts Cu's and Ag's filled d levels too high, so such a compound's gap is typically 0.6 to 1.1 eV too narrow, and can close."], "caution": "The crystal's structure or ground state is in some doubt; see the notes after the results.", "structure": {"cell": {"a": 5.665, "c": 11.284}, "sites": [["Cu", "2a", 0, 0, 0], ["Cu", "4d", 0, 0.5, 0.25], ["Sb", "2b", 0, 0, 0.5], ["Se", "8i", 0.2343, 0.2343, 0.1336]], "relaxed_in": "r²SCAN", "starting_structure": "a measured one from the Crystallography Open Database"}, "values": {"formation_energy_with_its_atom_put_in_its_element_eV": 0.44, "the_same_with_no_atom_moved_eV": 0.57, "element_as": "fcc Cu (space group Fm-3m)", "change_of_net_moment_muB": 0.0}, "ground_state": {"method": "r²SCAN", "program": "dft", "energy_above_hull_meV_per_atom": 0, "magnetic_order": "none"}, "notes_on_the_results": {"notes": ["Of the sites that DFT relaxed, the cheapest is Cu1.", "Relaxing moves the nearest atoms: 4 Se by 0.04 Å inwards on average.", "A learned potential (PET-OMat) gave DFT its first guesses, and found no other low minimum by pushing the atoms around this vacancy. Also relaxed: Cu2, 0.03 eV higher (its largest move is Se's 0.12 Å).", "The remaining notes are on the crystal's structure and ground state.", "Learned potentials relaxed some other structures of this formula and put them higher, and DFT didn't calculate them, so one may still be lower."]}, "run_times": {"this_property": ["The learned potential PET-OMat, relaxations of a supercell with a vacancy (47 atoms, 2 defect positions): 26 s on 16 vCPUs (AMD EPYC).", "r²SCAN relaxation in a fixed cell, 3 runs (3×3×3 k-mesh, 5 steps): from 1.8 min (48 atoms) to 2.1 min (47 atoms) on 16 vCPUs (AMD EPYC), summing to 5.8 min.", "r²SCAN single point, 9 runs: from 46 s (8 atoms, 900 k-points) to 5.0 min (47 atoms, 150 k-points) on 16 vCPUs (AMD EPYC), summing to 22 min.", "r²SCAN single point (8 atoms, 162 k-points): 24 s on 4 vCPUs (AMD EPYC).", "Together these used 7.7 vCPU-hours.", "Its runs, timed or not, include those on the perfect crystal, but not any shared ones behind its element's energy."]}}